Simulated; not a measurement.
{"formula": "AgMgGaF6", "space_group": "P-31c", "property": "point defect", "of": {"defect": "Li on Mg's site"}, "method": {"name": "r²SCAN supercell at one k-point, searched from several starting structures in PBEsol, corrected for its size, and set against HSE06's band edges", "program": "VASP 6.6.1, with our DFT code for the band edges and the permittivity, and pydefect 0.10.1 for the correction", "known_error": "Twenty-four acceptors' levels were 0.26 eV from measured ones on average, and mostly too deep; formation energies were 0.5 eV off for Schottky and Frenkel pairs, nearly all in halides, and a like calculation of neutral oxygen vacancies was 0.8 eV off."}, "notes": ["Charges from +1 to −1 were calculated, in a supercell of 72 atoms whose images lie 10.3 Å apart. There, at one mean-value k-point, away from Γ, VASP relaxed nine defect structures with PBEsol, and then, with r²SCAN, the best at each charge that the defect held. A relaxation stops, often at its first step in the second functional, once it is predicted to gain under 4 meV more in the first or 8 meV in the second, and that gain is counted. One that runs out of steps may have up to 50 meV left. The size correction (after Kumagai and Oba) uses a static permittivity of 5.6.", "Only the nearest neighbours are listed, so longer bonds may be left out.", "The remaining notes are on the crystal's structure and ground state.", "r²SCAN puts Cu's and Ag's filled d levels too high, so such a compound's gap is typically 1 to 2 eV too narrow, and can close."], "caution": "Some of these results are doubtful; see the notes after them.", "structure": {"cell": {"a": 5.202, "c": 10.284}, "sites": [["Ag", "2b", 0, 0, 0], ["Mg", "2c", "1/3", "2/3", 0.25], ["Ga", "2d", "2/3", "1/3", 0.25], ["F", "12i", 0.0132, 0.3806, 0.6482]], "relaxed_in": "r²SCAN", "starting_structure": "a calculated one from the Alexandria database"}, "values": {"stable_charges": null, "transition_levels": null, "formation_energy_with_fermi_level_at_valence_band_top_eV": null, "formation_energy_with_fermi_level_in_mid_gap_eV": null}, "ground_state": {"method": "r²SCAN", "program": "our DFT code", "energy_above_hull_meV_per_atom": 28, "magnetic_order": "none"}, "notes_on_the_results": {"notes": ["The band edges are HSE06's, by our DFT code, 4.6 eV apart. Aligned by the mean electrostatic potential, HSE06's valence-band top lies 1.13 eV below r²SCAN's, and its conduction-band bottom 0.55 eV above r²SCAN's, whose gap is 2.88 eV with the supercell's settings. Unless it is said below, a deep level stays put while those edges move, so its depth changes by that edge's shift.", "The defect's levels aren't settled, since at a charge of +1 a run didn't finish or didn't settle.", "The study goes on without counting those runs of the defect, so none of the numbers below is settled. That leaves no calculated state at a charge of +1, though one there may be stable. It may lie far lower, so any formation energy below may be far too high, and any charge beyond those that were calculated is a guess. As the Fermi level rises through the gap, the defect's charge goes from 0 to −1. (0/−1) lies 2.13 eV above the valence-band top and 2.43 eV below the conduction-band bottom: its hole traps itself on a single Ag (one with 6 F neighbours). That comes from the closed shell's own orbital, counted from the band edge, which avoids the self-interaction that spreads such a carrier. This level moves with that edge, so HSE06's shift is no part of its depth.", "At a charge of −1, it has 6 F at 1.98 to 2.05 Å, where Mg had 6 F at 1.99 Å. At a charge of 0 the defect has the trapped hole. 84% of its orbital is on one Ag. The Ag's 6 bonds to F, of 2.36 to 2.54 Å, change by between −0.28 and +0.01 Å.", "Formation energy, not settled: −0.79 eV with the Fermi level in mid-gap (−0.64 eV at the valence-band top and −3.07 eV at the conduction-band bottom), under the conditions of growth that favour the defect most, with chemical potentials, counted from the elements at 0 K, of −5.14 eV for Li and −8.54 eV for Mg, in equilibrium with solid GaF₃ from the Materials Project, solid MgF₂ from the Materials Project, solid Ag₂MgGaF₇ (structure by analogy), solid AgF₂ from the Materials Project and solid LiMgGaF₆ from Alexandria. Where the energy is below zero, the defect would form until it had moved the Fermi level. These energies put the crystal 28 meV per atom above its competing phases of other formulas, which is within the functional's error, so it is taken as level with them, which narrows the chemical potentials' range or fixes them.", "At a charge of 0 the defect can capture an electron from the conduction-band bottom, which frees 2.43 eV. Its luminescence isn't settled, since its levels aren't, so these numbers are only for information. The atoms then move, by 4.4 amu^½ Å in mass-weighted distance, and give 1.46 eV to phonons, so the emission peaks at 0.97 eV. Of that relaxation, 0.44 eV is the correction for the cell's size, mostly for the ions' polarisation beyond it. The motion and its forces are only those within the cell. By the forces that set off that motion, the phonons' mean energy is 52 meV, and so the Huang–Rhys factor is 28. That makes the band 0.65 eV wide at half its height in the cold, and 0.74 eV at 300 K. The two states' parabolas cross 0.16 eV up, which is the classical barrier to capture without light. Any error in HSE06's gap passes into these energies.", "At a charge of +1 at least one starting structure didn't settle, or rearranged the whole cell, and is left out."]}, "run_times": {"this_property": ["Our DFT code, r²SCAN single point, 2 runs (18 atoms): 8 s (48 k-points) and 14 s (196 k-points) on 4 vCPUs (AMD EPYC).", "Our DFT code, HSE06 single point with band energies (18 atoms, 48 k-points, bands at 2 k-points): 78 s on 16 vCPUs (Intel Xeon).", "Our DFT code, r²SCAN single point with band energies (18 atoms, 108 k-points, bands at 4 k-points): 12 s on 4 vCPUs (AMD EPYC).", "Our DFT code, r²SCAN DFPT Γ-point phonons, permittivity and Born charges with their ground state (18 atoms, 75 k-points, further k-points of its own for the field's response): 42 s on 16 vCPUs (AMD EPYC).", "pydefect, finite-size charge corrections, 13 runs: 1 to 2 s each on 4 vCPUs, summing to 22 s.", "Its runs, timed or not, include those on the perfect crystal, and any on an element, but not those behind its hull of competing phases."]}}